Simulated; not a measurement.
{"formula": "K4TcO4", "space_group": "C2/m", "property": "refractive index and optical absorption", "method": {"name": "r²SCAN by independent particles, moved to HSE06's gap, without excitons, local fields, phonons or spin–orbit coupling", "program": "dft", "known_error": "We have no test on magnets, and in our tests on 54 other crystals with direct gaps over 1.2 eV, it missed the refractive index measured below the gap by 3% on average."}, "notes": ["The onsets share the error of HSE06's gap. In our one test on a magnet of a 4d or 5d metal HSE06's gap was about 2 eV wider than the measured one, and in 44 magnetic insulators of 3d metals it missed by 0.7 eV on average.", "The remaining notes are on the crystal's structure and ground state.", "r²SCAN can choose the wrong magnetic order, or give one to a crystal that really has none."], "caution": "Some of these results are doubtful; see the notes after them.", "structure": {"cell": {"a": 9.255, "b": 6.328, "c": 6.171, "beta": 106.8}, "sites": [["K", "4i", 0.1938, 0, 0.5796], ["K", "4i", 0.3781, 0, 0.1348], ["Tc", "2a", 0, 0, 0], ["O", "8j", 0.1064, 0.2133, 0.1955]], "relaxed_in": "r²SCAN", "starting_structure": "a calculated one from the Open Quantum Materials Database"}, "values": {"refractive_index_at_long_wavelengths": 1.86, "electronic_permittivity": 3.45, "refractive_index_at_589_nm": 1.94, "refractive_index_at_589_nm_by_polarisation": {"at 26° from a": 1.78, "along b": 1.97, "at 43° from c": 2.07}, "birefringence_at_long_wavelengths": 0.209, "birefringence_at_589_nm": 0.286, "abbe_number": null, "onset_of_direct_absorption_at_1_per_μm_eV": 2.17, "onset_above_band_gap_eV": 0.39, "onset_of_direct_absorption_at_10_per_μm_eV": 4.67, "direct_absorption_at_589_nm_per_μm": 0.0095, "efficiency_of_an_ideal_solar_cell_0.5_μm_thick_by_direct_absorption_percent": 6.0}, "ground_state": {"method": "r²SCAN", "program": "dft", "energy_above_hull_meV_per_atom": 31, "magnetic_order": "antiferromagnetic", "kind_of_order_is_decided_in_this_method": false}, "notes_on_the_results": {"notes": ["Every transition is moved up by 1.27 eV, which makes the least direct gap 1.82 eV, as in HSE06. The band gap in HSE06 is 1.78 eV, and without phonons nothing is absorbed between the two.", "The transition across r²SCAN's least direct gap is forbidden or nearly so: its Kane energy 2|p|²/m is under 0.01 eV. No transition at that point up to 3.0 eV higher has a mean Kane energy of 1 eV.", "Direct absorption that is under 1 per μm, but can still matter in a thick piece, begins at the least direct gap of 1.82 eV.", "Some polarisation reaches 1 per μm at 1.83 eV, but from 2.23 to 2.86 eV none does, and only at 2.93 eV do they all. The first polarisation lies at 12° from a and the last along b, 90° apart. In between, the strongest absorption falls back to 0.00 per μm, at 2.05 eV.", "Up to 9 eV, the mean ε₂, smoothed by 0.1 eV, has peaks of 0.30 at 3.4 eV, 6.6 at 4.9 eV, 5.6 at 5.6 eV and 4.9 at 6.4 eV.", "Light of 589 nm lies above the direct gap, so the index there is the real part of a complex one, which we haven't tested and which can change fast with the wavelength. The mean index rises by 0.0601 from 656 to 486 nm, for an Abbe number of 15.7, which doesn't count, since the crystal absorbs at or near those wavelengths.", "Sunlight (AM1.5G) offers 20.1 mA/cm² above the band gap of 1.78 eV, of which a film 500 nm thick on a mirror, with no reflection at its front, absorbs 4.5. With only the radiative loss of a perfect absorber with that gap, a film's efficiency would be 6.0%. That is as uncertain as the absorption near the edge.", "The shift exceeds the gap that it corrects, so the strength of the absorption near the edge is uncertain. Where that absorption is strong, the index is uncertain too, even at long wavelengths. In a magnet one shift for all transitions is crude, and those within an ion's own shell, which colour many such crystals, are missing.", "A weaker band lies below the main absorption, and the onset at 1 per μm may be either's.", "HSE06 can hold up moments and open a false gap in a compound of a 4d or 5d metal that is really a metal, as many ruthenates and molybdates are.", "The remaining notes are on the crystal's structure and ground state.", "The magnetic order is undecided, since the lowest states are too close to rank with confidence.", "The gap depends on the order: in r²SCAN and on the same k-points, another state, with a net moment of 1.0 μB per formula unit, has a gap that is 0.13 eV narrower.", "Without a U, the gap in r²SCAN of a compound with moments on an open d shell can be several times too narrow."]}, "run_times": {"this_property": ["HSE06 single point with band energies (18 atoms, 30 k-points, bands at 5 k-points, spin-polarised): 87 s on 16 vCPUs (Intel Xeon).", "r²SCAN single point with independent-particle optics (18 atoms, 128 k-points, 64-point k-mesh for the optics, 153 bands, k·p interpolation between the k-points, spin-polarised): 71 s on 16 vCPUs (Intel Xeon).", "r²SCAN single point with independent-particle optics (18 atoms, 128 k-points, 1 k-point for the optics, 36 empty bands, spin-polarised): 43 s on 16 vCPUs (Intel Xeon).", "Together these used 54 vCPU-minutes."]}}